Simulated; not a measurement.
{"formula": "NbS2I2", "space_group": "C2/m", "property": "orbital make-up of the electronic states", "method": {"name": "r²SCAN+rVV10, with Löwdin's projections of the states", "program": "our DFT code", "known_error": "In our tests on 61 crystals, our DFT code and VASP agreed within 0.05 eV on a centre and 1 point on a share nine times in ten, but another choice of orbitals often changes a share by 10 to 60% of itself, and typically moves a centre by 0.1 eV, or by 0.3 for an early metal's d and 0.7 for a metal's p."}, "notes": ["Our DFT code projects the states on free atoms' orbitals, made orthogonal by Löwdin's method, and our own script averages over energy, so counts and shares are approximate.", "A shell's centre is the mean energy of the middle 80% of its filled states, over all its element's atoms, and its marks are the means around their 10% and 90% points. Its count includes its share of the bonds, so a formally empty shell has one too.", "Energies are from the valence-band top, and states are counted down to −17 eV. A shell may have gaps between its marks, so its centre is a mean and needn't be a level. Weight in a distant band can pull a mark far out, and the centre too.", "The shares of the highest filled and the lowest empty state are means over any states that are degenerate with them. Those within 0.3 eV can differ, since a flatter band nearby can outweigh that state.", "The rest of the states lies in shells that aren't named, such as most elements' outer s, or in no orbital, as between the atoms. Most metals' empty p shells aren't projected on, so their neighbours' counts and shares take in part of that weight.", "These states are calculated without spin–orbit coupling, which would split I 5p.", "The remaining notes are on the crystal's structure and ground state.", "The gap in r²SCAN+rVV10 is typically 20 to 30% too narrow, by our tests."], "values": {"filled_shells": {"Nb 4d": {"electrons_per_atom": 4.1, "centre_eV": null, "lower_mark_eV": null, "upper_mark_eV": -0.3}, "S 3p": {"electrons_per_atom": 4.1, "centre_eV": null, "lower_mark_eV": null, "upper_mark_eV": -1.4}, "I 5p": {"electrons_per_atom": 5.2, "centre_eV": -2.22, "lower_mark_eV": -4.1, "upper_mark_eV": -0.8}}, "shares_within_0.3_eV_of_the_valence_band_top_percent": {"Nb 4d": 59, "I 5p": 27, "S 3p": 11, "the rest": 3}, "shares_within_0.3_eV_of_the_conduction_band_bottom_percent": {"Nb 4d": 53, "S 3p": 28, "I 5p": 9, "the rest": 10}, "shares_of_the_highest_filled_state_percent": {"Nb 4d": 57, "I 5p": 33, "S 3p": 8, "the rest": 3}, "shares_of_the_lowest_empty_state_percent": {"Nb 4d": 61, "S 3p": 21, "I 5p": 8, "the rest": 10}}, "structure": {"cell": {"a": 7.127, "b": 11.694, "c": 7.342, "beta": 108.71}, "sites": [["Nb", "4g", 0, 0.1216, 0], ["S", "4i", 0.1228, 0, 0.2932], ["S", "4i", 0.299, 0, 0.1261], ["I", "8j", 0.2422, 0.1979, 0.7618]], "relaxed_in": "r²SCAN+rVV10", "starting_structure": "a calculated one, made by putting other elements into a structure from the Materials Project or the Crystallography Open Database and relaxing it with the learned potential PET-OMat"}, "ground_state": {"method": "r²SCAN+rVV10", "program": "our DFT code", "energy_above_hull_meV_per_atom": 0, "magnetic_order": "none"}, "notes_on_the_results": {"notes": ["Part of Nb 4d lies far down, among the s bands, which pull its lower mark down to −8.7 eV, and can pull its centre too, which comes out at −2.77 eV, so neither is given as a value.", "Part of S 3p lies far down, among the s bands, which pull its lower mark down to −7.3 eV, and can pull its centre too, which comes out at −4.13 eV, so neither is given as a value."]}, "run_times": {"this_property": ["Our DFT code, r²SCAN+rVV10 single point with density of states (10 atoms, 100 k-points, 800-point k-mesh for the density of states): 29 s on 16 vCPUs (AMD EPYC)."]}}